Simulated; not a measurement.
{"formula": "NiPt3", "space_group": "P4/mmm", "property": "magnetic moments under pressure", "method": {"name": "r²SCAN, from cells of slightly less and more volume with the shape and atoms relaxed, at 0 K", "program": "dft", "known_error": "In our tests of r²SCAN on three strongly magnetic metals, the net moment's fall with pressure was within 12% of the measured one in two of them, but three times too small in YFe₂, and in 29 crystals whose d ln m/d ln V was 1 or more, another meta-GGA found no magnetic order in half, and typically differed by a factor of two in the rest."}, "notes": ["The values leave out spin–orbit coupling.", "The remaining notes are on the crystal's structure and ground state.", "r²SCAN can give a metal moments that are too large, or that the real one lacks, and can choose the wrong order."], "structure": {"cell": {"a": 2.744, "c": 7.564}, "sites": [["Ni", "1a", 0, 0, 0], ["Pt", "1b", 0, 0, 0.5], ["Pt", "2h", 0.5, 0.5, 0.2284]], "relaxed_in": "r²SCAN", "starting_structure": "a calculated one from the Alexandria database"}, "values": {"log_moment_slope_with_log_volume": 0.61, "hydrostatic_bulk_modulus_GPa": 252}, "ground_state": {"method": "r²SCAN", "program": "dft", "energy_above_hull_meV_per_atom": 3, "magnetic_order": "ferromagnetic"}, "notes_on_the_results": {"notes": ["With 2% less and more volume (steps of 0.02 in ln V), and the shape and atoms relaxed, in the same magnetic order, the pressure changes by +5.31 and −4.77 GPa, which is a bulk modulus of 252 GPa. Each 1% of volume changes a by 0.30% and c by 0.40%.", "The integral of the spin density's size, which is 0.57 μB per atom, changes by −1.25% when squeezed and by +1.17% when stretched, so d ln m/d ln V is 0.61. The net moment changes by −0.021 and +0.019 μB per formula unit."]}, "run_times": {"this_property": ["r²SCAN relaxation in a fixed cell, 7 runs (4 atoms, 3,468 k-points, spin-polarised): from 8 s (1 step) to 20 s (3 steps) on 16 vCPUs, summing to 87 s."]}}